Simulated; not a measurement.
{"formula": "C7H7AgO3S", "space_group": "P2_1/c", "property": "band gap", "method": {"name": "HSE06, without phonons or spin–orbit coupling, but for the values that name the coupling", "program": "dft", "known_error": "In our tests on crystals other than halides to which it gave 4 to 6 eV, HSE06 missed 14 measured band gaps by 0.4 eV on average, nearly always too narrow, and 28 edges of absorption by as much, either way."}, "notes": ["Coordinates of k are in the reciprocal axes of the conventional cell."], "structure": {"cell": {"a": 15.261, "b": 5.862, "c": 8.46, "beta": 94.48}, "sites": [["Ag", "4e", 0.0354, 0.1243, 0.2983], ["H", "4e", 0.1639, 0.0837, 0.59], ["H", "4e", 0.2794, 0.5627, 0.3169], ["H", "4e", 0.2911, 0.1701, 0.0609], ["H", "4e", 0.4073, 0.6874, 0.785], ["H", "4e", 0.4255, 0.1736, 0.7778], ["H", "4e", 0.4384, 0.117, 0.9828], ["H", "4e", 0.4966, 0.1546, 0.4018], ["C", "4e", 0.2145, 0.6926, 0.956], ["C", "4e", 0.217, 0.0236, 0.5233], ["C", "4e", 0.283, 0.7299, 0.3712], ["C", "4e", 0.2894, 0.1623, 0.5064], ["C", "4e", 0.3543, 0.6283, 0.8531], ["C", "4e", 0.3585, 0.09, 0.4199], ["C", "4e", 0.434, 0.2461, 0.3951], ["O", "4e", 0.0456, 0.7154, 0.9791], ["O", "4e", 0.1154, 0.0193, 0.8388], ["O", "4e", 0.1385, 0.5081, 0.6283], ["S", "4e", 0.1226, 0.6304, 0.4782]], "relaxed_in": "r²SCAN+rVV10", "starting_structure": "a measured one from the Crystallography Open Database"}, "values": {"band_gap_eV": 4.73, "gap_type": "direct", "valence_top_at": "zone-boundary point k = (0.5, 0, 0)", "conduction_bottom_at": "zone-boundary point k = (0.5, 0, 0)", "least_direct_gap_eV": 4.73, "band_gap_with_spin_orbit_eV": 4.7}, "ground_state": {"method": "r²SCAN+rVV10", "program": "dft", "energy_above_hull_meV_per_atom": 230, "band_gap_eV": 3.37, "magnetic_order": "none"}, "notes_on_the_results": {"notes": ["The valence bands are as high at Γ, to within 0.01 eV.", "The gap with spin–orbit coupling is HSE06's, less the 0.03 eV that the coupling takes from the gap in r²SCAN on this structure.", "The remaining notes are on the crystal's structure and ground state.", "Its volume ends 5% smaller than in the measured structure from which it began. The calculation leaves out thermal and zero-point expansion."]}, "run_times": {"this_property": ["HSE06 single point with band energies (76 atoms, 8 k-points, bands at 4 k-points): 35 s on 32 vCPUs (AMD EPYC).", "r²SCAN single point, 2 runs (76 atoms): 12 s (18 k-points) and 27 s (60 k-points) on 16 vCPUs (AMD EPYC).", "r²SCAN single point with band energies, 2 runs (76 atoms, 18 k-points): 16 s (bands at 10 k-points) and 19 s (bands at 42 k-points) on 16 vCPUs (AMD EPYC).", "r²SCAN+SOC single point with band energies (76 atoms, 18 k-points, with a search for the band edges over many further k-points): 37 s on 16 vCPUs (AMD EPYC).", "Together these used 48 vCPU-minutes.", "Of these, the runs added for a study of the band edges with spin–orbit coupling (methods run: r²SCAN, r²SCAN+SOC) used 30 vCPU-minutes.", "A calculation may also rest on runs that weren't added for it."]}}